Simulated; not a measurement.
{"material": "amorphous Ti₀.₉Mg₀.₁O₁.₉ on 4H-SiC", "family": "amorphous insulators on GaN and silicon carbide", "design": {"channel": "4H-SiC", "host": "Ti", "guest": "Mg", "share": 0.1, "nitrogen": 0}, "what": "one cell of amorphous Ti₀.₉Mg₀.₁O₁.₉", "formula": "Mg4Ti33O70", "method": "Quenched from the melt with the learned potential PET-MAD, which also gave the vibrations, and relaxed with its cell in r²SCAN (our DFT code). The gap with vibrations is from one snapshot, so its difference from the gap at rest is noisy. A gap is at Γ. It passes over one filled level for every 20 anions, and up to as many empty ones that are spread over fewer than ten atoms. The number of empty levels that are passed over is 0 in r²SCAN, 0 in HSE06, and in dielectric-dependent PBE0 0 at rest and 2 in the snapshot. So those four gaps may not all end on the same level. With no empty level passed over in each, and the same filled ones, the gaps would be 3.49, 4.70, 5.40 and 5.05 eV. Our DFT code is version 0.2.0, and VASP is version 6.6.1, in our patched build r10. PET-MAD gives forces in two ways, as the gradient of its energy and by a quicker direct prediction, which needn't agree with it. This cell was quenched with the gradient, and the glasses in the method's own check against measurements with the direct forces. The optical permittivity is from r²SCAN in VASP.", "check_against_measurements": {"summary": "Barriers for holes were compared with 18 photoemission values from three groups, mostly of simple oxides on GaN. A change of insulator within one group's values was 0.63 eV off, against 1.03 eV for predicting no change, but among the metal oxides alone it was hardly better than predicting no change. Barriers for electrons failed the same check (1.6 eV off, no better than no change), and oxynitrides, the interface's own dipole and the other properties are unchecked.", "properties": {"barrier for holes": {"bar": "missed, with an error in a change of 0.63 eV, where 0.5 was allowed and predicting no change gives 1.03", "least_change_taken_as_resolved": "0.65 eV"}}, "failed": {"barrier for electrons": "an error in a change of 1.63 eV, against a bar of 0.50 and 1.60 for predicting no change"}}, "known_limit": "Against 12 measured cases on GaN and SiC, ten of this method's conduction edges were within about 0.8 eV, as often high as low. MgO's was about 3 eV too low, and that of an oxide of Al and Ti 1.5 eV too high. So a change in the barrier for electrons between insulators was no better than predicting none.", "caveats": ["By our own rule, a cell is partly crystallised if its cations' strongest Bragg peak is over half a perfect crystal's. Glassy ones have 0.15 to 0.4 of it, and some lie between.", "The hybrid's gaps of these glasses can miss those of real films by about 2 eV either way. Silica's is 9.9 eV against a measured 8.9 (Afanas'ev and Stesmans, 2000), and MgO's barriers on GaN are 2.3 eV for holes and 0.1 for electrons, against a measured 1.2 and 2.8 (Supardan and colleagues, 2019)."], "quench_ps": 13.8, "partly_crystallised": false, "density_g_cm3": 3.079, "optical_permittivity_zz": 4.104, "gap_ev": {"r2scan": 3.491, "hse06": 4.696, "dielectric_dependent_pbe0": 5.402, "dielectric_dependent_pbe0_with_vibrations": 5.197}, "cations": {"Mg": {"anions_around": 5.0, "median_bond_angstrom": 2.07}, "Ti": {"anions_around": 4.818, "median_bond_angstrom": 1.861}}, "largest_force_left_ev_angstrom": 0.041, "structure_from_learned_potential": {"lattice_angstrom": [[11.487, 0.0, 0.0], [0.0, 11.487, 0.0], [0.0, 0.0, 11.487]], "sites_fractional": [["Ti", 0.3998, 0.2733, 0.8639], ["Ti", 0.1065, 0.6761, 0.5824], ["Mg", 0.825, 0.3686, 0.1062], ["O", 0.7188, 0.2163, 0.4032], ["O", 0.4829, 0.7328, 0.3312], ["Ti", 0.3387, 0.716, 0.749], ["O", 0.2498, 0.8798, 0.7275], ["Ti", 0.6389, 0.7603, 0.3462], ["O", 0.228, 0.8957, 0.0677], ["O", 0.1219, 0.4306, 0.3594], ["O", 0.6294, 0.5997, 0.662], ["Ti", 0.5672, 0.0564, 0.004], ["O", 0.6294, 0.3751, 0.7043], ["Ti", 0.0119, 0.4066, 0.5926], ["O", 0.5472, 0.9255, 0.9238], ["O", 0.3489, 0.7858, 0.893], ["O", 0.607, 0.8848, 0.2465], ["O", 0.016, 0.1758, 0.8425], ["O", 0.2209, 0.0566, 0.8993], ["Ti", 0.6403, 0.285, 0.565], ["O", 0.8063, 0.3161, 0.9339], ["Ti", 0.7737, 0.6568, 0.9652], ["O", 0.0942, 0.5117, 0.1476], ["O", 0.5312, 0.5059, 0.1235], ["O", 0.4429, 0.3101, 0.2064], ["Ti", 0.1789, 0.4158, 0.061], ["Ti", 0.776, 0.8912, 0.1511], ["Ti", 0.595, 0.7671, 0.6556], ["O", 0.5612, 0.1214, 0.2828], ["Mg", 0.3622, 0.6369, 0.4137], ["Ti", 0.0804, 0.8501, 0.1153], ["O", 0.0025, 0.5615, 0.5725], ["O", 0.9268, 0.3854, 0.7234], ["O", 0.4955, 0.2244, 0.5611], ["O", 0.9416, 0.3169, 0.4818], ["O", 0.9159, 0.8776, 0.0892], ["Ti", 0.7151, 0.1439, 0.2433], ["O", 0.8319, 0.5739, 0.0888], ["O", 0.6913, 0.0386, 0.1033], ["Ti", 0.393, 0.5841, 0.1353], ["Ti", 0.2298, 0.8976, 0.9108], ["O", 0.4474, 0.6044, 0.8107], ["O", 0.4742, 0.1912, 0.0291], ["O", 0.7897, 0.7695, 0.2596], ["Ti", 0.1902, 0.2919, 0.3304], ["Ti", 0.1214, 0.5832, 0.2902], ["O", 0.0188, 0.7894, 0.6596], ["Ti", 0.5399, 0.3499, 0.0916], ["O", 0.3021, 0.5761, 0.2631], ["O", 0.257, 0.2829, 0.9398], ["Ti", 0.9621, 0.8114, 0.8054], ["O", 0.4892, 0.535, 0.4789], ["O", 0.0485, 0.3574, 0.9757], ["O", 0.666, 0.5568, 0.9025], ["O", 0.8214, 0.4422, 0.2656], ["Ti", 0.2081, 0.9968, 0.333], ["Ti", 0.43, 0.1495, 0.2042], ["O", 0.2109, 0.3124, 0.173], ["O", 0.421, 0.0002, 0.5793], ["O", 0.966, 0.616, 0.3304], ["O", 0.319, 0.8919, 0.2983], ["O", 0.1103, 0.7266, 0.1916], ["O", 0.4409, 0.7577, 0.6322], ["Ti", 0.945, 0.3163, 0.8628], ["O", 0.7185, 0.4187, 0.4884], ["Ti", 0.8337, 0.604, 0.2537], ["Ti", 0.4477, 0.8567, 0.2094], ["O", 0.2491, 0.1485, 0.6525], ["O", 0.0754, 0.9584, 0.2455], ["O", 0.8723, 0.2349, 0.2345], ["O", 0.6215, 0.9429, 0.6745], ["O", 0.2989, 0.1252, 0.2907], ["Ti", 0.2941, 0.2914, 0.6052], ["O", 0.8335, 0.0235, 0.2592], ["Ti", 0.1294, 0.1726, 0.9518], ["Mg", 0.5199, 0.7571, 0.9423], ["O", 0.4501, 0.9978, 0.1244], ["Ti", 0.8263, 0.3318, 0.3799], ["O", 0.6458, 0.7728, 0.8082], ["Ti", 0.6338, 0.5593, 0.4988], ["O", 0.2968, 0.3015, 0.4487], ["O", 0.442, 0.737, 0.0993], ["O", 0.2143, 0.6384, 0.6932], ["O", 0.7058, 0.7834, 0.0328], ["Ti", 0.6877, 0.9388, 0.8199], ["O", 0.6843, 0.1653, 0.6533], ["O", 0.6748, 0.2824, 0.1407], ["Ti", 0.2695, 0.9949, 0.6183], ["O", 0.8447, 0.9168, 0.8083], ["O", 0.3774, 0.3557, 0.7337], ["O", 0.0832, 0.164, 0.3363], ["O", 0.4646, 0.1415, 0.7906], ["O", 0.6582, 0.7515, 0.5059], ["O", 0.6876, 0.6023, 0.3432], ["O", 0.0785, 0.8387, 0.918], ["Mg", 0.6791, 0.2571, 0.8271], ["O", 0.1887, 0.6673, 0.445], ["O", 0.305, 0.5129, 0.0276], ["Ti", 0.5275, 0.0903, 0.6548], ["O", 0.0461, 0.1268, 0.0838], ["O", 0.5295, 0.3653, 0.9119], ["O", 0.8914, 0.6834, 0.8623], ["Ti", 0.9823, 0.106, 0.2268], ["O", 0.6754, 0.0921, 0.8807], ["O", 0.1868, 0.9692, 0.4862], ["Ti", 0.5692, 0.5038, 0.792], ["O", 0.1578, 0.3672, 0.6285]]}, "structure_after_r2scan": {"lattice_angstrom": [[11.281, 0.128, 0.185], [0.128, 11.704, -0.329], [0.185, -0.329, 11.439]], "sites_fractional": [["Ti", 0.3945, 0.2752, 0.8666], ["Ti", 0.1006, 0.6781, 0.5835], ["Mg", 0.8381, 0.3481, 0.107], ["O", 0.7297, 0.2169, 0.4092], ["O", 0.487, 0.7393, 0.3265], ["Ti", 0.3448, 0.711, 0.7311], ["O", 0.256, 0.8749, 0.7231], ["Ti", 0.6466, 0.7622, 0.3348], ["O", 0.2417, 0.8889, 0.0633], ["O", 0.1274, 0.4395, 0.3616], ["O", 0.6475, 0.6121, 0.6406], ["Ti", 0.5698, 0.0563, 0.0152], ["O", 0.6277, 0.3821, 0.7036], ["Ti", 0.9911, 0.4179, 0.612], ["O", 0.5516, 0.9273, 0.9267], ["O", 0.3652, 0.7753, 0.8788], ["O", 0.6135, 0.8834, 0.2417], ["O", 0.012, 0.177, 0.8366], ["O", 0.2197, 0.0442, 0.8935], ["Ti", 0.6457, 0.2807, 0.5596], ["O", 0.7979, 0.3073, 0.9359], ["Ti", 0.7767, 0.6532, 0.9659], ["O", 0.088, 0.5098, 0.154], ["O", 0.5263, 0.4962, 0.1299], ["O", 0.4414, 0.3073, 0.229], ["Ti", 0.173, 0.4052, 0.0662], ["Ti", 0.7834, 0.8893, 0.1509], ["Ti", 0.6, 0.7852, 0.6382], ["O", 0.5652, 0.1198, 0.2952], ["Mg", 0.3654, 0.6494, 0.4083], ["Ti", 0.0927, 0.8451, 0.1156], ["O", 0.994, 0.5666, 0.582], ["O", 0.8973, 0.3983, 0.7389], ["O", 0.5029, 0.22, 0.5511], ["O", 0.9431, 0.3297, 0.4855], ["O", 0.9275, 0.8756, 0.0866], ["Ti", 0.7182, 0.1416, 0.2471], ["O", 0.8341, 0.5704, 0.0818], ["O", 0.7005, 0.0362, 0.1044], ["Ti", 0.3923, 0.5818, 0.1244], ["Ti", 0.2398, 0.8887, 0.9052], ["O", 0.4397, 0.5836, 0.7625], ["O", 0.4667, 0.1837, 0.0493], ["O", 0.7994, 0.7649, 0.2486], ["Ti", 0.1843, 0.2952, 0.338], ["Ti", 0.1246, 0.5866, 0.2936], ["O", 0.0158, 0.7966, 0.6652], ["Ti", 0.5353, 0.3392, 0.1051], ["O", 0.3052, 0.5835, 0.2581], ["O", 0.2428, 0.2735, 0.9423], ["Ti", 0.9619, 0.8108, 0.8148], ["O", 0.4886, 0.5448, 0.4682], ["O", 0.0248, 0.3523, 0.9953], ["O", 0.6441, 0.5878, 0.9006], ["O", 0.8418, 0.4396, 0.2622], ["Ti", 0.2084, 0.9996, 0.3423], ["Ti", 0.4313, 0.1491, 0.2197], ["O", 0.2077, 0.3103, 0.1779], ["O", 0.4162, 0.0038, 0.5763], ["O", 0.9676, 0.6251, 0.3381], ["O", 0.3179, 0.8918, 0.3011], ["O", 0.1174, 0.7241, 0.1877], ["O", 0.4466, 0.7589, 0.6134], ["Ti", 0.9385, 0.3165, 0.8655], ["O", 0.7144, 0.4198, 0.4795], ["Ti", 0.8457, 0.599, 0.2461], ["Ti", 0.4508, 0.854, 0.207], ["O", 0.2324, 0.1474, 0.6689], ["O", 0.0817, 0.9589, 0.2479], ["O", 0.8739, 0.229, 0.2327], ["O", 0.6251, 0.9522, 0.6664], ["O", 0.295, 0.1269, 0.3038], ["Ti", 0.2652, 0.2893, 0.625], ["O", 0.8369, 0.0216, 0.2626], ["Ti", 0.1239, 0.1612, 0.9455], ["Mg", 0.5366, 0.7601, 0.9395], ["O", 0.4545, 0.9958, 0.1351], ["Ti", 0.8335, 0.3355, 0.3775], ["O", 0.6446, 0.7845, 0.7895], ["Ti", 0.6364, 0.5616, 0.4784], ["O", 0.2762, 0.2983, 0.4691], ["O", 0.4488, 0.7325, 0.0933], ["O", 0.21, 0.641, 0.6871], ["O", 0.712, 0.7857, 0.0284], ["Ti", 0.6858, 0.9466, 0.8168], ["O", 0.6861, 0.172, 0.6558], ["O", 0.6755, 0.2763, 0.1502], ["Ti", 0.2642, 0.9962, 0.6263], ["O", 0.845, 0.9197, 0.8241], ["O", 0.3644, 0.3485, 0.739], ["O", 0.0761, 0.1707, 0.3377], ["O", 0.4619, 0.1451, 0.7848], ["O", 0.673, 0.7629, 0.4912], ["O", 0.6915, 0.6018, 0.3259], ["O", 0.0897, 0.8287, 0.9166], ["Mg", 0.6671, 0.2596, 0.8284], ["O", 0.1872, 0.6737, 0.4446], ["O", 0.3037, 0.4944, 0.0259], ["Ti", 0.5279, 0.0948, 0.6459], ["O", 0.0473, 0.1176, 0.0809], ["O", 0.526, 0.3439, 0.9265], ["O", 0.8941, 0.6811, 0.8587], ["Ti", 0.9859, 0.1001, 0.227], ["O", 0.6671, 0.0967, 0.8836], ["O", 0.18, 0.9749, 0.495], ["Ti", 0.5874, 0.5277, 0.7604], ["O", 0.1298, 0.3697, 0.6647]]}, "run_times": ["r²SCAN and HSE06 on the channel's crystal in our DFT code (8 atoms): 8 s on 16 vCPUs (Intel Xeon).", "melt and quench of the insulator on the channel with PET-MAD, 10 runs (279 atoms): 1,366 to 5,157 s each on 16 vCPUs (AMD EPYC).", "r²SCAN relaxation of the stack in our DFT code, 10 runs (375 atoms): 208 to 536 s each on 16 vCPUs (Intel Xeon).", "melt, quench and vibrations of the glass with PET-MAD, on its energy's gradient, 6 runs (107 atoms): 3,519 to 4,189 s each on 4 vCPUs (AMD EPYC).", "r²SCAN relaxation of the glass in our DFT code, 6 runs (107 atoms): 261 to 905 s each on 16 vCPUs (AMD EPYC, Intel Xeon).", "levels of the glass in our DFT code, once with HSE06 and twice with dielectric-dependent PBE0, 6 runs (107 atoms): 332 to 819 s each on 16 vCPUs (AMD EPYC, Intel Xeon)."]}